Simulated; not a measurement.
{"formula": "Pd2SnTe", "space_group": "P-6m2", "property": "band gap", "method": {"name": "HSE06, without phonons or spin–orbit coupling, but for the values that name the coupling", "program": "dft", "known_error": "In our tests HSE06 closed several narrow gaps, of up to 0.3 eV, and an optical one of 0.75 eV. A zero can also be false where the real crystal has a lower symmetry."}, "notes": ["The calculation keeps the crystal's symmetry, so it could miss a gap that needs orbitals or charges to order, or atoms to pair."], "values": {"band_gap_eV": 0.0, "band_gap_with_spin_orbit_eV": 0.0}, "structure": {"cell": {"a": 4.108, "c": 5.726}, "sites": [["Pd", "2g", 0, 0, 0.2429], ["Sn", "1c", "1/3", "2/3", 0], ["Te", "1f", "2/3", "1/3", 0.5]], "relaxed_in": "r²SCAN", "starting_structure": "a calculated one, made by putting other elements into a structure from the Materials Project or the Crystallography Open Database and relaxing it with the learned potential PET-OMat"}, "ground_state": {"method": "r²SCAN", "program": "dft", "energy_above_hull_meV_per_atom": 6, "band_gap_eV": 0.0, "band_gap_with_spin_orbit_eV": 0.0, "magnetic_order": "none"}, "notes_on_the_results": {"notes": ["When HSE06 is made self-consistent with spin–orbit coupling, there is still no gap."]}, "run_times": {"this_property": ["HSE06 single point with band energies (4 atoms, 245 k-points, bands at 3 k-points): 26 s on 16 vCPUs (AMD EPYC).", "HSE06 single point (4 atoms, 245 k-points): 20 s on 16 vCPUs (AMD EPYC).", "r²SCAN+SOC single point with band energies (4 atoms, 384 k-points, with a search for the band edges over many further k-points): 13 s on 16 vCPUs (AMD EPYC).", "HSE06+SOC single point with band energies (4 atoms, 245 k-points, bands at 3 k-points): 3.2 min on 16 vCPUs (AMD EPYC).", "Together these used 67 vCPU-minutes."]}}